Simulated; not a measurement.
{"material": "amorphous Al₀.₈Sc₀.₂O₁.₅ on 4H-SiC", "family": "amorphous insulators on GaN and silicon carbide", "design": {"channel": "4H-SiC", "host": "Al", "guest": "Sc", "share": 0.2, "nitrogen": 0}, "what": "one cell of amorphous Al₀.₈Sc₀.₂O₁.₅", "formula": "Al40Sc10O75", "method": "Quenched from the melt with the learned potential PET-MAD, which also gave the vibrations, and relaxed with its cell in r²SCAN (our DFT code). The gap with vibrations is from one snapshot, so its difference from the gap at rest is noisy. A gap is at Γ. It passes over one filled level for every 20 anions, and up to as many empty ones that are spread over fewer than ten atoms. Our DFT code is version 0.2.0, and VASP is version 6.6.1, in our patched build r10. PET-MAD gives forces in two ways, as the gradient of its energy and by a quicker direct prediction, which needn't agree with it. This cell was quenched with the gradient, and the glasses in the method's own check against measurements with the direct forces. The optical permittivity is from r²SCAN in VASP.", "check_against_measurements": {"summary": "Barriers for holes were compared with 18 photoemission values from three groups, mostly of simple oxides on GaN. A change of insulator within one group's values was 0.63 eV off, against 1.03 eV for predicting no change, but among the metal oxides alone it was hardly better than predicting no change. Barriers for electrons failed the same check (1.6 eV off, no better than no change), and oxynitrides, the interface's own dipole and the other properties are unchecked.", "properties": {"barrier for holes": {"bar": "missed, with an error in a change of 0.63 eV, where 0.5 was allowed and predicting no change gives 1.03", "least_change_taken_as_resolved": "0.65 eV"}}, "failed": {"barrier for electrons": "an error in a change of 1.63 eV, against a bar of 0.50 and 1.60 for predicting no change"}}, "known_limit": "Against 12 measured cases on GaN and SiC, ten of this method's conduction edges were within about 0.8 eV, as often high as low. MgO's was about 3 eV too low, and that of an oxide of Al and Ti 1.5 eV too high. So a change in the barrier for electrons between insulators was no better than predicting none.", "caveats": ["By our own rule, a cell is partly crystallised if its cations' strongest Bragg peak is over half a perfect crystal's. Glassy ones have 0.15 to 0.4 of it, and some lie between.", "The hybrid's gaps of these glasses can miss those of real films by about 2 eV either way. Silica's is 9.9 eV against a measured 8.9 (Afanas'ev and Stesmans, 2000), and MgO's barriers on GaN are 2.3 eV for holes and 0.1 for electrons, against a measured 1.2 and 2.8 (Supardan and colleagues, 2019)."], "quench_ps": 13.8, "partly_crystallised": false, "density_g_cm3": 3.193, "optical_permittivity_zz": 3.017, "gap_ev": {"r2scan": 4.608, "hse06": 5.716, "dielectric_dependent_pbe0": 7.278, "dielectric_dependent_pbe0_with_vibrations": 6.893}, "cations": {"Al": {"anions_around": 4.525, "median_bond_angstrom": 1.802}, "Sc": {"anions_around": 6.0, "median_bond_angstrom": 2.109}}, "largest_force_left_ev_angstrom": 0.032, "structure_from_learned_potential": {"lattice_angstrom": [[11.208, 0.0, 0.0], [0.0, 11.208, 0.0], [0.0, 0.0, 11.208]], "sites_fractional": [["Sc", 0.4889, 0.4871, 0.9348], ["O", 0.8604, 0.0149, 0.7015], ["O", 0.2603, 0.919, 0.9197], ["O", 0.0742, 0.911, 0.3089], ["O", 0.6403, 0.9688, 0.8256], ["O", 0.1914, 0.2634, 0.4673], ["O", 0.8712, 0.7658, 0.5981], ["Al", 0.9076, 0.4777, 0.6336], ["O", 0.2984, 0.8083, 0.4855], ["O", 0.8917, 0.7955, 0.1632], ["O", 0.1159, 0.1392, 0.6784], ["O", 0.6689, 0.4831, 0.3627], ["O", 0.0634, 0.0337, 0.8726], ["O", 0.3276, 0.4906, 0.5701], ["Al", 0.4468, 0.8468, 0.5217], ["O", 0.0015, 0.4616, 0.2916], ["Al", 0.9065, 0.7715, 0.0043], ["Al", 0.1395, 0.164, 0.8344], ["Sc", 0.6609, 0.3632, 0.6969], ["Sc", 0.696, 0.2759, 0.9917], ["O", 0.5715, 0.3149, 0.8694], ["Al", 0.816, 0.7416, 0.4504], ["Al", 0.2478, 0.7901, 0.8033], ["Al", 0.1112, 0.9548, 0.0009], ["Al", 0.3043, 0.6549, 0.5443], ["Sc", 0.3752, 0.7859, 0.0133], ["Al", 0.497, 0.9658, 0.759], ["O", 0.8541, 0.3011, 0.2665], ["O", 0.2753, 0.1975, 0.9094], ["Al", 0.6347, 0.5043, 0.2021], ["Al", 0.7534, 0.6742, 0.666], ["Al", 0.3522, 0.0536, 0.9747], ["O", 0.7474, 0.8214, 0.3362], ["O", 0.4837, 0.9773, 0.6018], ["Sc", 0.5496, 0.1442, 0.5382], ["Sc", 0.0361, 0.9756, 0.7], ["Al", 0.8411, 0.4567, 0.332], ["O", 0.6933, 0.0132, 0.4897], ["O", 0.1283, 0.5161, 0.8567], ["O", 0.0636, 0.8014, 0.0062], ["Al", 0.421, 0.2431, 0.8249], ["O", 0.2587, 0.6594, 0.7002], ["Al", 0.1415, 0.5444, 0.7074], ["O", 0.3517, 0.3949, 0.8221], ["Sc", 0.6436, 0.8192, 0.9394], ["O", 0.8303, 0.9111, 0.9467], ["Al", 0.0126, 0.7732, 0.2594], ["O", 0.1101, 0.4188, 0.6096], ["O", 0.464, 0.2695, 0.6712], ["O", 0.4149, 0.8276, 0.7784], ["Al", 0.1842, 0.9127, 0.4355], ["Al", 0.4243, 0.4257, 0.6728], ["O", 0.2723, 0.0356, 0.4131], ["Al", 0.8101, 0.5388, 0.0254], ["Al", 0.0366, 0.7414, 0.6082], ["O", 0.9796, 0.0125, 0.0982], ["O", 0.6869, 0.1911, 0.6498], ["O", 0.1341, 0.6795, 0.2585], ["O", 0.8127, 0.1808, 0.8778], ["Al", 0.7348, 0.7556, 0.1837], ["O", 0.8857, 0.4571, 0.4833], ["O", 0.0696, 0.8908, 0.5411], ["Al", 0.5667, 0.3489, 0.3934], ["Al", 0.7859, 0.0284, 0.841], ["O", 0.0983, 0.8134, 0.7468], ["O", 0.7053, 0.1103, 0.0662], ["O", 0.9435, 0.6185, 0.975], ["O", 0.5576, 0.4324, 0.5475], ["Al", 0.9942, 0.034, 0.2532], ["Al", 0.2193, 0.4126, 0.4916], ["O", 0.7673, 0.5206, 0.6983], ["O", 0.3683, 0.7187, 0.1778], ["O", 0.6047, 0.6646, 0.2122], ["O", 0.9415, 0.6851, 0.3753], ["O", 0.4718, 0.9421, 0.029], ["Al", 0.4785, 0.7207, 0.2879], ["O", 0.6935, 0.6672, 0.5169], ["O", 0.4667, 0.167, 0.0677], ["Al", 0.3044, 0.1831, 0.3923], ["O", 0.253, 0.6939, 0.9301], ["Al", 0.5036, 0.6887, 0.7563], ["O", 0.5712, 0.048, 0.2733], ["O", 0.5043, 0.6812, 0.9327], ["Al", 0.0765, 0.5802, 0.3712], ["O", 0.4427, 0.2467, 0.4329], ["O", 0.4441, 0.6049, 0.3865], ["O", 0.5196, 0.5276, 0.7536], ["Sc", 0.0358, 0.2533, 0.572], ["O", 0.9017, 0.3312, 0.6971], ["Al", 0.0102, 0.3203, 0.2266], ["O", 0.471, 0.6981, 0.5907], ["O", 0.2142, 0.488, 0.3578], ["Al", 0.9126, 0.3026, 0.8523], ["O", 0.6812, 0.8956, 0.1216], ["O", 0.6714, 0.2365, 0.4169], ["Al", 0.7907, 0.0915, 0.5842], ["O", 0.0656, 0.1706, 0.2751], ["O", 0.0631, 0.2896, 0.8749], ["O", 0.9946, 0.6017, 0.6827], ["O", 0.1599, 0.532, 0.0758], ["O", 0.6383, 0.4681, 0.0428], ["O", 0.1359, 0.6448, 0.51], ["O", 0.5334, 0.372, 0.2361], ["O", 0.219, 0.049, 0.0861], ["Al", 0.5707, 0.5775, 0.4797], ["Al", 0.1063, 0.6336, 0.9675], ["O", 0.656, 0.7404, 0.7655], ["Al", 0.6453, 0.9425, 0.3571], ["Al", 0.8144, 0.9964, 0.1034], ["O", 0.8367, 0.0496, 0.2684], ["Al", 0.5666, 0.041, 0.1192], ["O", 0.8345, 0.3951, 0.9541], ["O", 0.7501, 0.6972, 0.0215], ["O", 0.434, 0.0842, 0.8328], ["Sc", 0.2663, 0.5656, 0.2032], ["O", 0.7983, 0.5304, 0.1884], ["O", 0.898, 0.1583, 0.4875], ["Sc", 0.2005, 0.3918, 0.9612], ["Al", 0.8025, 0.1806, 0.3556], ["Al", 0.1815, 0.1777, 0.1626], ["O", 0.3704, 0.4168, 0.066], ["O", 0.3062, 0.2323, 0.2396], ["Al", 0.424, 0.2939, 0.1528], ["O", 0.1081, 0.3029, 0.1047], ["O", 0.5191, 0.8419, 0.3825]]}, "structure_after_r2scan": {"lattice_angstrom": [[11.108, -0.256, -0.107], [-0.256, 11.013, -0.135], [-0.107, -0.135, 11.61]], "sites_fractional": [["Sc", 0.4848, 0.4915, 0.9404], ["O", 0.8575, 0.0189, 0.6948], ["O", 0.2631, 0.9259, 0.918], ["O", 0.0584, 0.8997, 0.3189], ["O", 0.6403, 0.9683, 0.8205], ["O", 0.2, 0.2624, 0.4732], ["O", 0.8652, 0.739, 0.5858], ["Al", 0.9044, 0.4726, 0.6332], ["O", 0.294, 0.8117, 0.4881], ["O", 0.8999, 0.7779, 0.1628], ["O", 0.1132, 0.1484, 0.6868], ["O", 0.7087, 0.4725, 0.3425], ["O", 0.0582, 0.0305, 0.8705], ["O", 0.3621, 0.5161, 0.5577], ["Al", 0.449, 0.8514, 0.5112], ["O", 0.0141, 0.4615, 0.2783], ["Al", 0.906, 0.7739, 0.0062], ["Al", 0.1329, 0.169, 0.839], ["Sc", 0.6074, 0.3648, 0.6767], ["Sc", 0.6845, 0.2746, 0.9733], ["O", 0.5559, 0.3221, 0.8625], ["Al", 0.794, 0.7114, 0.4438], ["Al", 0.2511, 0.7979, 0.8098], ["Al", 0.1138, 0.9595, 0.995], ["Al", 0.288, 0.6688, 0.562], ["Sc", 0.3727, 0.7885, 0.0235], ["Al", 0.4986, 0.9773, 0.7498], ["O", 0.8655, 0.2956, 0.2609], ["O", 0.2749, 0.1963, 0.9087], ["Al", 0.6434, 0.4976, 0.1962], ["Al", 0.7361, 0.6636, 0.6556], ["Al", 0.3596, 0.0599, 0.9698], ["O", 0.7543, 0.8055, 0.3307], ["O", 0.4879, 0.9815, 0.5963], ["Sc", 0.5589, 0.1235, 0.4907], ["Sc", 0.0375, 0.9801, 0.6953], ["Al", 0.8568, 0.4665, 0.2929], ["O", 0.7068, 0.0087, 0.4773], ["O", 0.1169, 0.5147, 0.8752], ["O", 0.0645, 0.8063, 0.0035], ["Al", 0.406, 0.2519, 0.8221], ["O", 0.2652, 0.6484, 0.715], ["Al", 0.1365, 0.542, 0.7338], ["O", 0.3347, 0.4101, 0.851], ["Sc", 0.6414, 0.8243, 0.9372], ["O", 0.828, 0.915, 0.945], ["Al", 0.9992, 0.7507, 0.2765], ["O", 0.1903, 0.4176, 0.6495], ["O", 0.4229, 0.3041, 0.6772], ["O", 0.4141, 0.8362, 0.7763], ["Al", 0.1755, 0.9073, 0.4367], ["Al", 0.3598, 0.4499, 0.7043], ["O", 0.2691, 0.0314, 0.4074], ["Al", 0.8051, 0.5398, 0.0105], ["Al", 0.0305, 0.7364, 0.614], ["O", 0.9776, 0.0126, 0.1006], ["O", 0.6682, 0.1944, 0.6284], ["O", 0.13, 0.6771, 0.299], ["O", 0.8067, 0.1806, 0.8694], ["Al", 0.7395, 0.749, 0.1747], ["O", 0.9763, 0.4399, 0.5003], ["O", 0.0641, 0.8888, 0.5438], ["Al", 0.5893, 0.356, 0.3861], ["Al", 0.7906, 0.025, 0.8331], ["O", 0.1071, 0.8156, 0.74], ["O", 0.7049, 0.1185, 0.0682], ["O", 0.9407, 0.6215, 0.9705], ["O", 0.5708, 0.4324, 0.5214], ["Al", 0.9914, 0.0209, 0.2528], ["Al", 0.2522, 0.4101, 0.5013], ["O", 0.7579, 0.5064, 0.6738], ["O", 0.3698, 0.7257, 0.1829], ["O", 0.6071, 0.6565, 0.2027], ["O", 0.916, 0.6429, 0.3714], ["O", 0.4782, 0.9473, 0.0267], ["Al", 0.489, 0.7166, 0.2833], ["O", 0.6638, 0.6599, 0.5153], ["O", 0.4682, 0.1715, 0.0711], ["Al", 0.3053, 0.1823, 0.3913], ["O", 0.2506, 0.7003, 0.9294], ["Al", 0.4957, 0.6966, 0.757], ["O", 0.5755, 0.0417, 0.2742], ["O", 0.4999, 0.6898, 0.9323], ["Al", 0.0682, 0.5535, 0.4031], ["O", 0.4503, 0.2439, 0.4285], ["O", 0.4426, 0.599, 0.3684], ["O", 0.4987, 0.5342, 0.7496], ["Sc", 0.0448, 0.2675, 0.5723], ["O", 0.9288, 0.334, 0.7], ["Al", 0.0213, 0.3115, 0.231], ["O", 0.4605, 0.7127, 0.5918], ["O", 0.2127, 0.4834, 0.3796], ["Al", 0.9111, 0.3065, 0.8486], ["O", 0.6898, 0.8936, 0.1242], ["O", 0.6807, 0.233, 0.402], ["Al", 0.7886, 0.1003, 0.5827], ["O", 0.0716, 0.1614, 0.276], ["O", 0.0562, 0.2862, 0.8954], ["O", 0.9963, 0.5939, 0.693], ["O", 0.1658, 0.5522, 0.0886], ["O", 0.6346, 0.4583, 0.0407], ["O", 0.1287, 0.6468, 0.5263], ["O", 0.5375, 0.3753, 0.2396], ["O", 0.2236, 0.0491, 0.0834], ["Al", 0.5149, 0.5794, 0.5028], ["Al", 0.1046, 0.6402, 0.9767], ["O", 0.6554, 0.7336, 0.7633], ["Al", 0.6658, 0.9371, 0.343], ["Al", 0.8127, 0.0069, 0.0973], ["O", 0.8345, 0.0438, 0.2699], ["Al", 0.5661, 0.05, 0.1245], ["O", 0.8226, 0.3999, 0.9342], ["O", 0.7462, 0.6982, 0.0135], ["O", 0.4381, 0.0935, 0.8291], ["Sc", 0.2571, 0.5787, 0.2333], ["O", 0.8066, 0.5324, 0.1635], ["O", 0.9015, 0.1678, 0.4914], ["Sc", 0.1972, 0.4004, 0.9817], ["Al", 0.8152, 0.1815, 0.3556], ["Al", 0.1858, 0.1715, 0.1667], ["O", 0.373, 0.4179, 0.0717], ["O", 0.3116, 0.231, 0.244], ["Al", 0.4246, 0.2991, 0.156], ["O", 0.1189, 0.3006, 0.1156], ["O", 0.5273, 0.8409, 0.3807]]}, "run_times": ["r²SCAN and HSE06 on the channel's crystal in our DFT code (8 atoms): 8 s on 16 vCPUs (Intel Xeon).", "melt and quench of the insulator on the channel with PET-MAD, 10 runs (290 atoms): 702 to 3,995 s each on 16 vCPUs (AMD EPYC, Intel Xeon).", "r²SCAN relaxation of the stack in our DFT code, 10 runs (386 atoms): 147 to 350 s each on 16 vCPUs (AMD EPYC, Intel Xeon).", "melt, quench and vibrations of the glass with PET-MAD, on its energy's gradient, 6 runs (125 atoms): 2,497 to 2,616 s each on 4 vCPUs (Intel Xeon).", "r²SCAN relaxation of the glass in our DFT code, 6 runs (125 atoms): 159 to 371 s each on 16 vCPUs (Intel Xeon).", "levels of the glass in our DFT code, once with HSE06 and twice with dielectric-dependent PBE0, 6 runs (125 atoms): 276 to 1,041 s each on 16 vCPUs (Intel Xeon)."]}